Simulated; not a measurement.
{"subject": "A step of wet etching: the Si–O bond of Si(CF₃)(OH)₂–OSiH₃, attacked in water by water, helped by H₃PO₄, with 3 further water molecules", "context": "The cluster is a free molecule that stands for one site of a low-k film or a silane's monolayer, with no lattice to hold it. The etchant is met in hot phosphoric acid. Clusters and etchants are crossed systematically, so this needn't be a workable etch, and one step's rate isn't a film's etch rate.", "cluster_smiles": "O[Si:1](O)(C(F)(F)F)[O:2][SiH3]", "etchant_smiles": "[OH2:3].OP(O)(O)=O", "numbered_atoms": "1 is the centre, 2 leaves it, and 3 or an atom like it attacks. Protons on N, O, S and halogens are free to move, so the names are of the starting forms.", "total_charge": 0, "method": {"search": "A learned potential (OrbMol-v2), with a correction for the solvent that we fitted to DFT, searched at random for the complexes, intermediates and saddles, with protons passing directly or by way of the other molecules. It kept only paths on which the named etchant breaks the named bond, though a water may bind the centre too, and which leave the cluster's other bonds whole. So an attack by another of the molecules, on another bond or on a capping group may be faster. Most of that search ran on a quicker network that we taught to copy the potential, which then refined the lowest. All structures are closed shells, so no path by way of radicals, or of the solid's own electrons and holes, was searched.", "structures_and_vibrations": "B3LYP-D4 in PySCF, in a C-PCM continuum of water with SMD's radii (but at least 2 Å for metals), then converged the lowest candidates, followed each saddle downhill to both its ends by relaxations in short steps, and gave the vibrations, by differences of its forces. Its basis is def2-SVP on H to F, and def2-TZVP on heavier atoms without the main groups' f functions, with diffuse functions on N, chalcogens and halogens. Every structure, vibration and energy here is from DFT or beyond. ", "energies": "Final energies are single points by PySCF, in the def2-TZVPD basis with density fitting, in SMD's continuum of water at 25 °C, with SMD18's radii for Br and I and at least 2 Å for each metal. Elements past Kr have def2's scalar-relativistic core potentials, and there is no other relativity, no spin–orbit coupling and no counterpoise correction. The second continuum is C-PCM, with 1.2 times the van der Waals radii (1.32 Å for H, and at least 2.4 Å for metals) and no surface tensions. The values in a vacuum are on the same structures. There most ions with two or more negative charges don't bind their last electrons, which only the basis holds in. CCSD(T) is a composite estimate of its basis limit in a vacuum, with ωB97M-V's solvation energy added: Hartree–Fock in quadruple zeta, MP2's correlation extrapolated from triple and quadruple zeta (both by PySCF), and Psi4's DLPNO-CCSD(T) less its local MP2 in triple zeta, with its normal cut-offs, but for a tight one on pairs and looser ones on triples. The bases are jun-cc-pV(n+d)Z for H, B to F and Al to Cl, cc-pwCVnZ for the d block, and aug-cc-pwCVnZ less its highest diffuse shell for the heavier p block, with core potentials from Cu on. The d block's outer cores and the heavier p block's d shells are correlated, and other cores are frozen. On 14 small reactions of ours, the local approximation was 0.014 eV (0.6% of their mean size) from canonical CCSD(T) on average, and at most 0.04 eV (3%), and bound every complex a little too weakly.", "charges_and_bond_orders": "Charges, Wiberg's bond orders (both in intrinsic atomic orbitals) and frontier levels are ωB97M-V's in SMD. Atoms are numbered by their lines in that point's own structure, and angles are in degrees.", "free_energies": "A free energy adds to each method's energy the zero-point and thermal terms of a rigid rotor and harmonic oscillator, with Grimme's free-rotor entropy for soft modes, at 1 mol/L. Each state is the lowest arrangement that was found for it, with no symmetry number or entropy of conformers, so values are for one bond. Changes of conformer and of hydrogen bonds, the moves of protons away from an intermediate's centre or within the reactants' and products' complexes, and a metal's uptake of water are all taken to be fast.", "barriers_and_rates": "The barrier is the largest rise in free energy along the path, from the separate reactants, their complex, or any intermediate that is reached before that rise's top. B3LYP-D4, with estimated thermal terms, judges which minima off the path are so reached. But where such a minimum seemed deep enough to raise the barrier, and its way in lay within about 30 kJ/mol of that top, ωB97M-V at 25 °C settles it for all methods. Every method's barrier is along the path that is lowest by ωB97M-V, which needn't be its own lowest. Rates are Eyring's, with no tunnelling or recrossing. The continuum is that of pure water at 25 °C at every temperature, which is a rough stand-in for a hot or concentrated bath, and its own entropy is counted in the energy. Bringing molecules together costs a gas's entropy here, so a barrier from the separate reactants probably grows too fast with temperature, by roughly 15 kJ/mol in 100 K, and these rates give no reliable activation energy."}, "known_errors": "These calculations missed their check against measurements, in every method. On 31 measured rates of molecules in water, ωB97M-V's barriers are 13 kJ/mol (17%) off on average, which is over a hundredfold in rate. It orders 49 of 53 clearly different pairs of molecules' rates rightly, but its differences are about as far off as the measured ones are large. Against 19 etch rates of Si, Ge and their compounds, each taken as one site's barrier, it's 27 kJ/mol (30%) off, and orders only 16 of 21 clear pairs rightly, so it doesn't predict selectivities. Its 22 activation energies are 30 kJ/mol (51%) too low on average. No molecule tested an oxidation, fluoride's attack on Si, or any bond of Si or Ge but Si–O, and nothing tested HfO₂, ZrO₂, a low-k film or any III–V compound but AlN. For Si–O bonds, ωB97M-V's barriers are 13 kJ/mol (19%) too high on average for four methylsiloxanes with H₃O⁺ and OH⁻, but 30 (30%) too low against six etch rates of silica. Water's own path also runs in such a bath, so a barrier above water's doesn't mean that this etchant slows the step. In our own tests, three new searches in place of the one, with an earlier and less thorough way of following them up, moved 102 barriers by 4 kJ/mol (6%) on average, 13 of them by over 10, and by at most 26. Converging and vibrating the structures again in a triple-zeta basis on every atom moved 21 smaller cases' barriers by 1.2 kJ/mol (1.4%) on average, and by at most 4. The forces leave out the grid's response. Adding it, on a finer grid, moved 34 structures' free energies by 0.3 kJ/mol on average (0.4% of a typical barrier), and by at most 3.", "separate_reactants": {"about": "The zero of every level is the cluster alone at 1 mol/L, and the etchant together with its waters at 1 mol/L, each in the continuum.", "cluster": {"centre": "Si2", "centre's_charge": 1.84, "centre's_neighbours": [{"atoms": "Si2–O4", "group": "O(Si), which leaves", "length_ang": 1.6, "bond_order": 0.76, "charge": -1.01, "hydrogen_bonds_accepted": 0}, {"atoms": "Si2–O1", "group": "OH", "length_ang": 1.621, "bond_order": 0.77, "charge": -0.91, "hydrogen_bonds_accepted": 0, "angle_from_the_leaving_atom": 110}, {"atoms": "Si2–O3", "group": "OH", "length_ang": 1.622, "bond_order": 0.77, "charge": -0.9, "hydrogen_bonds_accepted": 0, "angle_from_the_leaving_atom": 115}, {"atoms": "Si2–C6", "group": "C(F)(F)(F)", "length_ang": 1.93, "bond_order": 0.66, "charge": 0.55, "angle_from_the_leaving_atom": 106}], "highest_filled_eV": -11.307, "lowest_empty_eV": 0.701, "imaginary_modes_counted_as_real_per_cm": ["12i"]}, "etchant_with_its_waters": {"molecules": "H₃PO₄ + 4 H₂O", "highest_filled_eV": -11.133}}, "mechanism": "associative: the centre takes a new group, and the bond breaks afterwards", "lowest_path_found": [{"point": "the reactants' complex", "molecules": "Si₂CH₅O₃F₃ + H₃PO₄ + 4 H₂O", "free_energy_at_25_C_kJ_per_mol": {"ωB97M-V": 13.8, "PBE0-D3(BJ)": 7.5, "r²SCAN-D4": 7.6, "LC-ωPBE-D3(BJ)": 11.6, "ωB97M-V in C-PCM": 16.9}, "energy_without_thermal_terms_by_ωB97M-V_kJ_per_mol": -54.6, "centre": "Si2", "centre's_charge": 1.79, "centre's_neighbours": [{"atoms": "Si2–O8", "group": "O(Si), which leaves", "length_ang": 1.609, "bond_order": 0.75, "charge": -1.01, "hydrogen_bonds_accepted": 0}, {"atoms": "Si2–O1", "group": "OH", "length_ang": 1.628, "bond_order": 0.75, "charge": -0.9, "hydrogen_bonds_accepted": 1, "angle_from_the_leaving_atom": 112}, {"atoms": "Si2–O3", "group": "OH", "length_ang": 1.61, "bond_order": 0.82, "charge": -0.92, "hydrogen_bonds_accepted": 0, "angle_from_the_leaving_atom": 115}, {"atoms": "Si2–C4", "group": "C(F)(F)(F)", "length_ang": 1.928, "bond_order": 0.68, "charge": 0.57, "angle_from_the_leaving_atom": 105}]}, {"point": "saddle 1", "what": "Between the two ends of its descents, Si2–O17 forms.", "unstable_mode_per_cm": "74i", "that_mode_mostly_changes": ["Si2–O17"], "free_energy_at_25_C_kJ_per_mol": {"ωB97M-V": 39.1, "PBE0-D3(BJ)": 42.7, "r²SCAN-D4": 36.5, "LC-ωPBE-D3(BJ)": 43.5, "ωB97M-V in C-PCM": 50.6}, "energy_without_thermal_terms_by_ωB97M-V_kJ_per_mol": -38.4, "centre": "Si2", "centre's_charge": 1.76, "centre's_neighbours": [{"atoms": "Si2–O8", "group": "O(Si), which leaves", "length_ang": 1.622, "bond_order": 0.72, "charge": -1.01, "hydrogen_bonds_accepted": 0}, {"atoms": "Si2–O1", "group": "OH", "length_ang": 1.65, "bond_order": 0.73, "charge": -0.88, "hydrogen_bonds_accepted": 1, "angle_from_the_leaving_atom": 119}, {"atoms": "Si2–O3", "group": "OH", "length_ang": 1.642, "bond_order": 0.73, "charge": -0.87, "hydrogen_bonds_accepted": 1, "angle_from_the_leaving_atom": 117}, {"atoms": "Si2–C4", "group": "C(F)(F)(F)", "length_ang": 1.955, "bond_order": 0.65, "charge": 0.56, "angle_from_the_leaving_atom": 97}, {"atoms": "Si2–O17", "group": "OH₂", "length_ang": 2.235, "bond_order": 0.22, "charge": -0.71, "hydrogen_bonds_accepted": 0, "angle_from_the_leaving_atom": 84}]}, {"point": "intermediate 1", "what": "an adduct", "molecules": "Si₂CH₇O₄F₃ + H₃PO₄ + 3 H₂O", "free_energy_at_25_C_kJ_per_mol": {"ωB97M-V": 38.4, "PBE0-D3(BJ)": 41.7, "r²SCAN-D4": 35.1, "LC-ωPBE-D3(BJ)": 42.1, "ωB97M-V in C-PCM": 50.7}, "energy_without_thermal_terms_by_ωB97M-V_kJ_per_mol": -40.2, "centre": "Si2", "centre's_charge": 1.75, "centre's_neighbours": [{"atoms": "Si2–O8", "group": "O(Si), which leaves", "length_ang": 1.629, "bond_order": 0.71, "charge": -1.01, "hydrogen_bonds_accepted": 0}, {"atoms": "Si2–O1", "group": "OH", "length_ang": 1.657, "bond_order": 0.71, "charge": -0.88, "hydrogen_bonds_accepted": 1, "angle_from_the_leaving_atom": 120}, {"atoms": "Si2–O3", "group": "OH", "length_ang": 1.65, "bond_order": 0.72, "charge": -0.87, "hydrogen_bonds_accepted": 1, "angle_from_the_leaving_atom": 117}, {"atoms": "Si2–C4", "group": "C(F)(F)(F)", "length_ang": 1.964, "bond_order": 0.64, "charge": 0.56, "angle_from_the_leaving_atom": 96}, {"atoms": "Si2–O17", "group": "OH₂", "length_ang": 2.088, "bond_order": 0.29, "charge": -0.69, "hydrogen_bonds_accepted": 0, "angle_from_the_leaving_atom": 86}]}, {"point": "saddle 2", "what": "Between the two ends of its descents, H32 moves from O15 to O17 and H34 moves from O18 to O11.", "unstable_mode_per_cm": "442i", "that_mode_mostly_changes": ["O18–H34", "O11–H34"], "free_energy_at_25_C_kJ_per_mol": {"ωB97M-V": 54.1, "PBE0-D3(BJ)": 53.4, "r²SCAN-D4": 44.6, "LC-ωPBE-D3(BJ)": 48.1, "ωB97M-V in C-PCM": 77.0}, "energy_without_thermal_terms_by_ωB97M-V_kJ_per_mol": -4.5, "centre": "Si2", "centre's_charge": 1.75, "centre's_neighbours": [{"atoms": "Si2–O8", "group": "O(Si), which leaves", "length_ang": 1.652, "bond_order": 0.67, "charge": -1.02, "hydrogen_bonds_accepted": 0}, {"atoms": "Si2–O1", "group": "OH", "length_ang": 1.699, "bond_order": 0.63, "charge": -0.85, "hydrogen_bonds_accepted": 1, "angle_from_the_leaving_atom": 118}, {"atoms": "Si2–O3", "group": "OH", "length_ang": 1.666, "bond_order": 0.73, "charge": -0.9, "hydrogen_bonds_accepted": 0, "angle_from_the_leaving_atom": 119}, {"atoms": "Si2–C4", "group": "C(F)(F)(F)", "length_ang": 1.99, "bond_order": 0.61, "charge": 0.55, "angle_from_the_leaving_atom": 93}, {"atoms": "Si2–O18", "group": "OH", "length_ang": 1.841, "bond_order": 0.46, "charge": -0.77, "hydrogen_bonds_accepted": 2, "angle_from_the_leaving_atom": 91}], "other_changing_bonds": [{"atoms": "O11–H34", "length_ang": 1.148, "bond_order": 0.48}, {"atoms": "O15–H32", "length_ang": 1.374, "bond_order": 0.28}, {"atoms": "O17–H32", "length_ang": 1.082, "bond_order": 0.55}, {"atoms": "O18–H34", "length_ang": 1.269, "bond_order": 0.35}], "other_imaginary_modes_counted_as_real_per_cm": ["26i"]}, {"point": "intermediate 2", "what": "an adduct", "molecules": "Si₂CH₆O₄F₃⁻ + H₃PO₄ + H₃O⁺ + 2 H₂O", "free_energy_at_25_C_kJ_per_mol": {"ωB97M-V": 42.6, "PBE0-D3(BJ)": 43.9, "r²SCAN-D4": 35.0, "LC-ωPBE-D3(BJ)": 43.0, "ωB97M-V in C-PCM": 49.5}, "energy_without_thermal_terms_by_ωB97M-V_kJ_per_mol": -31.5, "centre": "Si2", "centre's_charge": 1.73, "centre's_neighbours": [{"atoms": "Si2–O8", "group": "O(Si), which leaves", "length_ang": 1.777, "bond_order": 0.51, "charge": -0.99, "hydrogen_bonds_accepted": 1}, {"atoms": "Si2–O1", "group": "OH", "length_ang": 1.691, "bond_order": 0.65, "charge": -0.87, "hydrogen_bonds_accepted": 1, "angle_from_the_leaving_atom": 93}, {"atoms": "Si2–O3", "group": "OH", "length_ang": 1.674, "bond_order": 0.7, "charge": -0.89, "hydrogen_bonds_accepted": 0, "angle_from_the_leaving_atom": 89}, {"atoms": "Si2–C4", "group": "C(F)(F)(F)", "length_ang": 2.009, "bond_order": 0.6, "charge": 0.55, "angle_from_the_leaving_atom": 179}, {"atoms": "Si2–O18", "group": "OH", "length_ang": 1.701, "bond_order": 0.64, "charge": -0.87, "hydrogen_bonds_accepted": 1, "angle_from_the_leaving_atom": 91}], "imaginary_modes_counted_as_real_per_cm": ["69i"]}, {"point": "saddle 3", "what": "Between the two ends of its descents, H29 moves from O11 to O8.", "unstable_mode_per_cm": "558i", "that_mode_mostly_changes": ["O11–H29", "O8–H29"], "free_energy_at_25_C_kJ_per_mol": {"ωB97M-V": 53.5, "PBE0-D3(BJ)": 51.1, "r²SCAN-D4": 40.9, "LC-ωPBE-D3(BJ)": 52.8, "ωB97M-V in C-PCM": 66.9}, "energy_without_thermal_terms_by_ωB97M-V_kJ_per_mol": -23.9, "centre": "Si2", "centre's_charge": 1.73, "centre's_neighbours": [{"atoms": "Si2–O8", "group": "OH(Si), which leaves", "length_ang": 1.849, "bond_order": 0.43, "charge": -0.9, "hydrogen_bonds_accepted": 0}, {"atoms": "Si2–O1", "group": "OH", "length_ang": 1.666, "bond_order": 0.71, "charge": -0.89, "hydrogen_bonds_accepted": 0, "angle_from_the_leaving_atom": 86}, {"atoms": "Si2–O3", "group": "OH", "length_ang": 1.677, "bond_order": 0.67, "charge": -0.88, "hydrogen_bonds_accepted": 1, "angle_from_the_leaving_atom": 91}, {"atoms": "Si2–C4", "group": "C(F)(F)(F)", "length_ang": 1.993, "bond_order": 0.62, "charge": 0.55, "angle_from_the_leaving_atom": 179}, {"atoms": "Si2–O18", "group": "OH", "length_ang": 1.682, "bond_order": 0.67, "charge": -0.88, "hydrogen_bonds_accepted": 1, "angle_from_the_leaving_atom": 90}], "other_changing_bonds": [{"atoms": "O8–H29", "length_ang": 1.185, "bond_order": 0.43}, {"atoms": "O11–H29", "length_ang": 1.223, "bond_order": 0.4}]}, {"point": "intermediate 3", "what": "an adduct", "molecules": "Si₂CH₇O₄F₃ + H₃PO₄ + 3 H₂O", "free_energy_at_25_C_kJ_per_mol": {"ωB97M-V": 46.3, "PBE0-D3(BJ)": 49.4, "r²SCAN-D4": 41.3, "LC-ωPBE-D3(BJ)": 49.0, "ωB97M-V in C-PCM": 50.9}, "energy_without_thermal_terms_by_ωB97M-V_kJ_per_mol": -31.8, "centre": "Si2", "centre's_charge": 1.74, "centre's_neighbours": [{"atoms": "Si2–O8", "group": "OH(Si), which leaves", "length_ang": 1.941, "bond_order": 0.36, "charge": -0.84, "hydrogen_bonds_accepted": 0}, {"atoms": "Si2–O1", "group": "OH", "length_ang": 1.66, "bond_order": 0.71, "charge": -0.89, "hydrogen_bonds_accepted": 0, "angle_from_the_leaving_atom": 84}, {"atoms": "Si2–O3", "group": "OH", "length_ang": 1.654, "bond_order": 0.72, "charge": -0.9, "hydrogen_bonds_accepted": 1, "angle_from_the_leaving_atom": 90}, {"atoms": "Si2–C4", "group": "C(F)(F)(F)", "length_ang": 1.979, "bond_order": 0.63, "charge": 0.56, "angle_from_the_leaving_atom": 178}, {"atoms": "Si2–O18", "group": "OH", "length_ang": 1.673, "bond_order": 0.68, "charge": -0.88, "hydrogen_bonds_accepted": 1, "angle_from_the_leaving_atom": 88}]}, {"point": "saddle 4", "what": "Between the two ends of its descents, Si2–O8 breaks.", "unstable_mode_per_cm": "128i", "that_mode_mostly_changes": ["Si2–O8"], "free_energy_at_25_C_kJ_per_mol": {"ωB97M-V": 48.4, "PBE0-D3(BJ)": 50.1, "r²SCAN-D4": 43.9, "LC-ωPBE-D3(BJ)": 52.3, "ωB97M-V in C-PCM": 50.6}, "energy_without_thermal_terms_by_ωB97M-V_kJ_per_mol": -26.1, "centre": "Si2", "centre's_charge": 1.75, "centre's_neighbours": [{"atoms": "Si2–O8", "group": "OH(Si), which leaves", "length_ang": 2.332, "bond_order": 0.18, "charge": -0.87, "hydrogen_bonds_accepted": 0}, {"atoms": "Si2–O1", "group": "OH", "length_ang": 1.64, "bond_order": 0.75, "charge": -0.89, "hydrogen_bonds_accepted": 0, "angle_from_the_leaving_atom": 79}, {"atoms": "Si2–O3", "group": "OH", "length_ang": 1.649, "bond_order": 0.72, "charge": -0.88, "hydrogen_bonds_accepted": 1, "angle_from_the_leaving_atom": 80}, {"atoms": "Si2–C4", "group": "C(F)(F)(F)", "length_ang": 1.95, "bond_order": 0.67, "charge": 0.57, "angle_from_the_leaving_atom": 176}, {"atoms": "Si2–O18", "group": "OH", "length_ang": 1.629, "bond_order": 0.76, "charge": -0.89, "hydrogen_bonds_accepted": 1, "angle_from_the_leaving_atom": 86}]}, {"point": "the products' complex", "molecules": "SiCH₃O₃F₃ + H₃PO₄ + SiH₄O + 3 H₂O", "free_energy_at_25_C_kJ_per_mol": {"ωB97M-V": 29.8, "PBE0-D3(BJ)": 20.3, "r²SCAN-D4": 18.0, "LC-ωPBE-D3(BJ)": 29.7, "ωB97M-V in C-PCM": 30.4}, "energy_without_thermal_terms_by_ωB97M-V_kJ_per_mol": -37.8, "centre": "Si2", "centre's_charge": 1.8, "centre's_neighbours": [{"atoms": "Si2–O8", "group": "OH(Si), which leaves", "length_ang": 3.617, "bond_order": 0, "charge": -0.89, "hydrogen_bonds_accepted": 1}, {"atoms": "Si2–O1", "group": "OH", "length_ang": 1.623, "bond_order": 0.78, "charge": -0.9, "hydrogen_bonds_accepted": 0}, {"atoms": "Si2–O3", "group": "OH", "length_ang": 1.621, "bond_order": 0.77, "charge": -0.9, "hydrogen_bonds_accepted": 1}, {"atoms": "Si2–C4", "group": "C(F)(F)(F)", "length_ang": 1.935, "bond_order": 0.67, "charge": 0.56}, {"atoms": "Si2–O18", "group": "OH", "length_ang": 1.619, "bond_order": 0.78, "charge": -0.91, "hydrogen_bonds_accepted": 1}]}], "barrier": {"at_25_C_kJ_per_mol": {"ωB97M-V": 54.1, "PBE0-D3(BJ)": 53.4, "r²SCAN-D4": 44.6, "LC-ωPBE-D3(BJ)": 52.8, "ωB97M-V in C-PCM": 77.0}, "range_over_the_methods_kJ_per_mol": 32.4, "that_range_as_percent_of_ωB97M-V's_barrier": 60, "by_ωB97M-V_it_runs": "from the separate reactants to saddle 2", "its_parts_by_ωB97M-V_kJ_per_mol": {"energy_in_a_vacuum": 27.2, "the_continuum": -31.7, "zero_point_energy": -1.4, "thermal_enthalpy": -1.8, "minus_T_times_entropy": 61.7}, "the_same_rise_by_the_structures'_B3LYP-D4_kJ_per_mol": 65.0}, "rates": [{"celsius": 25, "barrier_by_ωB97M-V_kJ_per_mol": 54.1, "log10_of_the_rate_per_second_with_1_mol_per_L_of_etchant": {"ωB97M-V": 3.3, "PBE0-D3(BJ)": 3.4, "r²SCAN-D4": 5.0, "LC-ωPBE-D3(BJ)": 3.5, "ωB97M-V in C-PCM": -0.7}, "log10_of_the_dilute_rate_constant_from_the_separate_reactants_by_ωB97M-V_L_per_mol_s": 3.3}, {"celsius": 80, "barrier_by_ωB97M-V_kJ_per_mol": 67.2, "log10_of_the_rate_per_second_with_1_mol_per_L_of_etchant": {"ωB97M-V": 2.9, "PBE0-D3(BJ)": 3.2, "r²SCAN-D4": 4.5, "LC-ωPBE-D3(BJ)": 3.0, "ωB97M-V in C-PCM": -0.3}}, {"celsius": 160, "barrier_by_ωB97M-V_kJ_per_mol": 87.2, "log10_of_the_rate_per_second_with_1_mol_per_L_of_etchant": {"ωB97M-V": 2.4, "PBE0-D3(BJ)": 2.7, "r²SCAN-D4": 3.9, "LC-ωPBE-D3(BJ)": 2.5, "ωB97M-V in C-PCM": 0.1}}], "another_path": {"mechanism": "associative: the centre takes a new group, and the bond breaks afterwards", "points": ["the reactants' complex", "saddle 1", "intermediate 1", {"point": "saddle 5", "what": "Between the two ends of its descents, H27 moves from O13 to O8 and H34 moves from O18 to O14.", "unstable_mode_per_cm": "380i", "that_mode_mostly_changes": ["O18–H34", "O14–H34"], "free_energy_at_25_C_kJ_per_mol": {"ωB97M-V": 56.1, "PBE0-D3(BJ)": 52.8, "r²SCAN-D4": 42.5, "LC-ωPBE-D3(BJ)": 52.2, "ωB97M-V in C-PCM": 59.0}, "energy_without_thermal_terms_by_ωB97M-V_kJ_per_mol": -6.0, "centre": "Si2", "centre's_charge": 1.74, "centre's_neighbours": [{"atoms": "Si2–O8", "group": "O(Si), which leaves", "length_ang": 1.796, "bond_order": 0.49, "charge": -0.97, "hydrogen_bonds_accepted": 1}, {"atoms": "Si2–O1", "group": "OH", "length_ang": 1.665, "bond_order": 0.72, "charge": -0.89, "hydrogen_bonds_accepted": 0, "angle_from_the_leaving_atom": 89}, {"atoms": "Si2–O3", "group": "OH", "length_ang": 1.684, "bond_order": 0.68, "charge": -0.87, "hydrogen_bonds_accepted": 1, "angle_from_the_leaving_atom": 90}, {"atoms": "Si2–C4", "group": "C(F)(F)(F)", "length_ang": 1.997, "bond_order": 0.61, "charge": 0.55, "angle_from_the_leaving_atom": 177}, {"atoms": "Si2–O18", "group": "OH", "length_ang": 1.715, "bond_order": 0.58, "charge": -0.83, "hydrogen_bonds_accepted": 1, "angle_from_the_leaving_atom": 91}], "other_changing_bonds": [{"atoms": "O8–H27", "length_ang": 1.425, "bond_order": 0.24}, {"atoms": "O13–H27", "length_ang": 1.066, "bond_order": 0.59}, {"atoms": "O14–H34", "length_ang": 1.133, "bond_order": 0.49}, {"atoms": "O18–H34", "length_ang": 1.289, "bond_order": 0.33}]}, "intermediate 3", "saddle 4", "the products' complex"], "barrier_at_25_C_kJ_per_mol": {"ωB97M-V": 56.1, "PBE0-D3(BJ)": 52.8, "r²SCAN-D4": 43.9, "LC-ωPBE-D3(BJ)": 52.3, "ωB97M-V in C-PCM": 59.0}}, "net_reaction": {"about": "That bond's reaction with the neutral reagent, between separate molecules in the continuum with no explicit water, each at 1 mol/L but for water, which is pure. Against eight measured equilibria, ωB97M-V's net reactions are 28 kJ/mol (109%) too favourable for the four in which HF replaces a borate's OH, and 6 (47%) off on average for the rest.", "smiles": "O + O[Si](O)(O[SiH3])C(F)(F)F >> O[SiH3] + O[Si](O)(O)C(F)(F)F", "free_energy_at_25_C_kJ_per_mol": {"ωB97M-V": 2.9, "PBE0-D3(BJ)": 3.3, "r²SCAN-D4": 2.0, "LC-ωPBE-D3(BJ)": 5.0, "CCSD(T)": 5.6, "ωB97M-V in C-PCM": 3.1}, "energy_without_thermal_terms_by_ωB97M-V_kJ_per_mol": 18.4}, "other_saddles_or_held_points": {"about": "These are the structures' own B3LYP-D4 energies, with no thermal terms, above the reactants' complex. None is on the paths above.", "list": [{"between": ["the products' complex", "intermediate 2"], "is_a_saddle": true, "energy_kJ_per_mol": 64.2, "changing_bonds_ang": ["Si–O 2.38"]}]}, "starts_in_the_search": 6890, "series": ["Si(OH)₂R–OSiH₃, in which what changes is the group R on the centre", "Si(CF₃)(OH)₂–OSiH₃ with each etchant"], "structures_ang": {"the separate cluster": ["O -0.672 -0.363 -1.924", "Si -0.582 0.366 -0.479", "O -1.922 1.242 -0.221", "O -0.262 -0.714 0.657", "Si 0.284 -2.109 1.356", "C 0.923 1.573 -0.490", "F 0.806 2.540 -1.439", "F 1.084 2.221 0.695", "F 2.100 0.939 -0.737", "H -1.003 0.104 -2.707", "H -2.069 1.717 0.612", "H -0.634 -2.454 2.463", "H 0.298 -3.188 0.341", "H 1.651 -1.873 1.873"], "the reactants' complex": ["O -0.881 -1.044 1.510", "Si 0.537 -1.781 1.202", "O 0.651 -2.245 -0.335", "C 0.573 -3.437 2.189", "F -0.456 -4.263 1.862", "F 1.711 -4.153 1.987", "F 0.485 -3.239 3.533", "O 1.783 -0.927 1.757", "Si 2.776 0.380 1.938", "O -1.052 0.799 3.328", "O -0.913 2.632 1.317", "P -0.892 2.035 -0.042", "O -1.825 0.769 -0.229", "O -1.411 3.049 -1.106", "O 0.567 1.572 -0.407", "O -1.665 -0.341 -3.449", "O 0.735 -0.338 -2.190", "O -1.381 2.391 -3.574", "H -0.939 -0.402 2.296", "H 0.710 -1.574 -1.071", "H 2.004 1.528 2.460", "H 3.826 -0.002 2.909", "H 3.395 0.718 0.637", "H -0.262 0.857 3.888", "H -2.364 -0.601 -2.827", "H -0.973 1.549 2.685", "H -1.568 0.005 0.358", "H -1.376 2.770 -2.097", "H -0.098 -0.377 -2.726", "H -1.820 -0.868 -4.249", "H 0.656 0.895 -1.150", "H 1.473 -0.328 -2.819", "H -1.497 1.411 -3.616", "H -0.510 2.561 -3.967"], "saddle 1": ["O -1.202 1.261 1.255", "Si -1.434 0.428 -0.149", "O -0.169 -0.344 -0.856", "C -1.493 2.037 -1.258", "F -0.377 2.823 -1.167", "F -2.538 2.854 -0.931", "F -1.644 1.775 -2.591", "O -2.916 -0.127 -0.505", "Si -4.390 -0.613 0.050", "O 3.119 0.953 -0.312", "O 1.313 -1.383 2.089", "P 2.177 -2.253 1.094", "O 2.534 -3.575 1.646", "O 3.468 -1.423 0.743", "O 1.319 -2.402 -0.222", "O 1.560 0.761 -2.558", "O -1.374 -1.319 1.243", "O 1.568 1.144 1.951", "H -1.424 0.826 2.093", "H 0.662 1.418 1.701", "H -5.409 -0.183 -0.934", "H -4.408 -2.089 0.179", "H -4.661 0.009 1.368", "H 2.625 0.942 -1.168", "H 0.727 -1.620 -0.453", "H -0.492 -1.418 1.667", "H 0.391 0.118 -1.538", "H 1.443 -0.352 2.052", "H 1.312 1.578 -3.021", "H 1.874 0.156 -3.249", "H 3.928 1.464 -0.466", "H -1.540 -2.174 0.813", "H 2.109 1.253 1.134", "H 3.341 -0.523 0.301"], "intermediate 1": ["O -1.200 1.238 1.269", "Si -1.424 0.336 -0.103", "O -0.140 -0.382 -0.849", "C -1.530 1.938 -1.233", "F -0.438 2.761 -1.162", "F -2.596 2.731 -0.911", "F -1.682 1.661 -2.565", "O -2.906 -0.224 -0.483", "Si -4.440 -0.536 0.026", "O 3.123 0.965 -0.306", "O 1.317 -1.392 2.058", "P 2.214 -2.255 1.084", "O 2.580 -3.570 1.646", "O 3.498 -1.405 0.757", "O 1.380 -2.415 -0.246", "O 1.561 0.794 -2.550", "O -1.325 -1.288 1.207", "O 1.578 1.131 1.960", "H -1.403 0.828 2.124", "H 0.671 1.405 1.714", "H -5.380 -0.093 -1.029", "H -4.597 -1.992 0.254", "H -4.712 0.197 1.286", "H 2.625 0.957 -1.159", "H 0.777 -1.640 -0.480", "H -0.437 -1.410 1.622", "H 0.393 0.106 -1.531", "H 1.457 -0.359 2.044", "H 1.301 1.621 -2.989", "H 1.881 0.214 -3.260", "H 3.926 1.487 -0.460", "H -1.551 -2.148 0.814", "H 2.118 1.250 1.143", "H 3.364 -0.509 0.309"], "saddle 2": ["O -1.427 1.354 -0.366", "Si -0.923 0.703 1.120", "O -0.835 1.600 2.520", "C -2.834 0.332 1.531", "F -3.425 -0.536 0.639", "F -3.035 -0.250 2.756", "F -3.648 1.434 1.532", "O -0.513 -0.897 1.155", "Si -0.843 -2.482 0.914", "O 1.139 3.977 0.363", "O 1.599 0.647 -1.559", "P 1.484 -0.723 -2.236", "O 2.646 -0.808 -3.318", "O 1.711 -1.854 -1.178", "O 0.220 -0.993 -2.999", "O 3.049 -1.368 0.983", "O -2.012 -0.236 -2.312", "O 0.795 1.176 0.657", "H -1.864 0.392 -1.520", "H -0.011 2.080 2.687", "H -1.905 -2.937 1.846", "H -1.296 -2.720 -0.477", "H 0.384 -3.266 1.184", "H 0.412 4.362 0.876", "H 1.038 3.010 0.487", "H -0.798 1.934 -0.824", "H 3.541 -0.648 -2.970", "H 2.252 -1.624 -0.347", "H 2.431 -1.257 1.723", "H 3.547 -0.535 0.947", "H -2.526 -0.997 -1.986", "H -1.034 -0.591 -2.606", "H 1.471 0.865 1.280", "H 1.213 0.856 -0.499"], "intermediate 2": ["O -1.039 -0.980 0.899", "Si -0.064 -1.911 -0.122", "O -0.513 -3.438 -0.642", "C 0.815 -2.669 1.518", "F -0.032 -3.453 2.270", "F 1.313 -1.756 2.407", "F 1.880 -3.495 1.239", "O -0.801 -1.238 -1.592", "Si -1.521 -2.008 -2.867", "O 3.181 4.750 1.218", "O 0.620 2.361 -0.102", "P 1.128 1.814 1.195", "O 2.307 0.791 0.981", "O 0.021 1.119 2.062", "O 1.684 2.889 2.168", "O -3.164 0.719 0.085", "O -1.180 1.286 -1.512", "O 1.433 -1.201 -0.508", "H -1.823 -0.536 0.512", "H -0.309 -4.210 -0.097", "H -1.924 -0.935 -3.811", "H -0.586 -2.923 -3.565", "H -2.736 -2.752 -2.460", "H 3.969 4.382 0.784", "H 2.059 -0.003 0.411", "H -3.419 1.316 0.806", "H 2.273 3.620 1.761", "H -0.393 0.288 1.657", "H -3.995 0.450 -0.339", "H -0.942 0.289 -1.611", "H -2.004 1.252 -0.933", "H 2.736 5.268 0.527", "H -0.435 1.728 -0.945", "H 1.459 -0.812 -1.396"], "saddle 3": ["O 2.868 -0.154 -1.397", "Si 1.689 -0.225 -0.222", "O 0.661 -1.547 -0.139", "C 2.871 -1.092 1.129", "F 3.959 -0.336 1.491", "F 2.252 -1.399 2.312", "F 3.408 -2.282 0.698", "O 0.586 0.609 -1.448", "Si 0.865 0.819 -3.090", "O -0.277 0.598 2.934", "O -1.445 1.645 -0.684", "P -2.526 1.152 0.268", "O -2.686 -0.349 0.308", "O -3.889 1.877 -0.109", "O -2.332 1.755 1.710", "O -1.054 -1.613 1.798", "O -1.531 -1.905 -1.653", "O 1.443 1.035 0.865", "H 3.715 -0.601 -1.258", "H -0.752 -0.871 2.415", "H 1.164 -0.475 -3.738", "H 1.945 1.797 -3.335", "H -0.411 1.354 -3.622", "H 0.485 0.797 2.334", "H 0.008 0.781 3.843", "H -1.571 1.364 2.235", "H -0.296 -1.705 1.121", "H -0.052 -1.631 -0.827", "H -0.433 1.061 -1.045", "H -1.797 -1.166 1.235", "H -2.065 -1.314 -1.073", "H -1.630 -1.546 -2.548", "H 1.005 1.827 0.517", "H -4.177 1.738 -1.028"], "intermediate 3": ["O 2.903 -0.121 -1.437", "Si 1.753 -0.249 -0.246", "O 0.685 -1.511 -0.265", "C 2.894 -1.175 1.079", "F 3.999 -0.459 1.459", "F 2.253 -1.480 2.250", "F 3.392 -2.371 0.629", "O 0.644 0.712 -1.517", "Si 0.893 0.868 -3.184", "O -0.208 0.732 2.932", "O -1.485 1.736 -0.629", "P -2.517 1.222 0.315", "O -2.685 -0.330 0.302", "O -3.910 1.819 -0.125", "O -2.323 1.689 1.796", "O -1.140 -1.633 1.786", "O -1.425 -1.586 -1.954", "O 1.518 1.012 0.828", "H 3.736 -0.607 -1.350", "H -0.823 -0.953 2.419", "H 1.171 -0.454 -3.774", "H 1.992 1.819 -3.443", "H -0.382 1.412 -3.702", "H 0.533 0.849 2.288", "H 0.097 1.079 3.784", "H -1.487 1.356 2.278", "H -0.392 -1.728 1.148", "H -0.041 -1.528 -0.943", "H -0.244 1.084 -1.148", "H -2.065 -0.888 0.955", "H -2.049 -1.186 -1.317", "H -1.749 -2.490 -2.085", "H 1.143 1.834 0.477", "H -4.680 1.527 0.394"], "saddle 4": ["O 2.753 -0.623 -1.469", "Si 1.700 -0.830 -0.230", "O 0.582 -2.032 -0.383", "C 2.783 -1.757 1.099", "F 3.881 -1.042 1.486", "F 2.104 -2.035 2.249", "F 3.268 -2.957 0.662", "O 0.314 0.129 -1.842", "Si 0.840 0.736 -3.306", "O -0.470 0.248 2.721", "O -1.843 1.274 -0.865", "P -2.825 0.744 0.125", "O -2.971 -0.806 0.122", "O -4.246 1.317 -0.258", "O -2.573 1.231 1.591", "O -1.396 -2.127 1.598", "O 0.289 2.788 -0.009", "O 1.330 0.468 0.682", "H 3.685 -0.862 -1.346", "H -1.076 -1.433 2.215", "H 1.374 -0.375 -4.122", "H 1.876 1.776 -3.113", "H -0.334 1.340 -3.982", "H 0.285 0.353 2.091", "H -0.177 0.592 3.578", "H -1.735 0.884 2.060", "H -0.638 -2.263 0.987", "H -0.050 -1.919 -1.112", "H -0.533 0.508 -1.469", "H -2.333 -1.360 0.738", "H -0.560 2.428 -0.353", "H 0.693 3.253 -0.757", "H 0.993 1.340 0.318", "H -4.989 1.013 0.294"], "the products' complex": ["O 2.692 -2.132 1.405", "Si 2.041 -1.001 0.440", "O 0.851 -1.742 -0.374", "C 3.368 -0.440 -0.852", "F 2.893 0.514 -1.701", "F 4.476 0.092 -0.271", "F 3.804 -1.459 -1.638", "O -0.426 -0.245 -2.095", "Si 0.094 0.330 -3.564", "O -0.531 -0.161 2.968", "O -1.843 1.360 -0.555", "P -2.837 0.860 0.441", "O -3.148 -0.661 0.322", "O -4.207 1.599 0.185", "O -2.467 1.198 1.923", "O -1.407 -2.224 1.293", "O 0.566 2.397 0.183", "O 1.614 0.311 1.287", "H 3.294 -1.881 2.123", "H -1.106 -1.681 2.056", "H 1.114 -0.625 -4.048", "H 0.677 1.687 -3.422", "H -1.036 0.393 -4.524", "H 0.315 0.057 2.510", "H -0.373 -0.053 3.918", "H -1.692 0.686 2.346", "H -0.640 -2.214 0.681", "H 0.353 -1.215 -1.071", "H -1.002 0.345 -1.531", "H -2.433 -1.323 0.695", "H -0.328 2.087 -0.103", "H 1.023 2.648 -0.635", "H 1.239 1.142 0.831", "H -4.939 1.349 0.775"], "saddle 5": ["O 2.553 -0.900 -1.276", "Si 1.244 -1.000 -0.254", "O 0.030 -2.164 -0.341", "C 2.171 -2.203 1.043", "F 3.350 -1.689 1.526", "F 1.433 -2.489 2.162", "F 2.517 -3.430 0.531", "O 0.318 0.052 -1.376", "Si 0.742 0.702 -2.842", "O -0.844 3.533 -0.694", "O -3.134 -0.861 1.072", "P -2.288 0.429 1.028", "O -1.846 0.808 -0.402", "O -1.104 0.326 1.986", "O -3.247 1.613 1.400", "O -1.842 -2.969 1.455", "O 1.521 2.668 0.372", "O 1.096 0.171 0.991", "H 3.371 -1.367 -1.055", "H -1.036 -2.782 0.911", "H -0.449 1.452 -3.313", "H 1.065 -0.356 -3.827", "H 1.882 1.640 -2.722", "H -1.355 2.702 -0.677", "H -0.799 3.777 -1.632", "H -3.786 1.493 2.203", "H -0.925 0.463 -0.815", "H -0.640 -1.993 -1.021", "H -2.612 -1.761 1.265", "H -1.533 -3.034 2.373", "H 2.224 2.766 -0.289", "H 0.704 3.023 -0.062", "H 1.272 1.131 0.713", "H -0.055 0.249 1.564"]}, "run_times": ["search by a learned potential (OrbMol-v2) plus a model of solvation (34 atoms): 961 s on 32 vCPUs (AMD EPYC).", "convergence of saddles, with the descents to their ends, by B3LYP-D4 in C-PCM water, in PySCF, 7 runs (34 atoms): 642 to 1,723 s each on 16 vCPUs (AMD EPYC, Intel Xeon).", "relaxation of the lowest candidates by B3LYP-D4 in C-PCM water, in PySCF, 8 runs (34 atoms): 82 to 1,170 s each on 16 vCPUs (AMD EPYC, Intel Xeon).", "vibrations by B3LYP-D4 in C-PCM water, in PySCF, 12 runs (34 atoms): 1,306 to 2,693 s each on 32 vCPUs (AMD EPYC, Intel Xeon).", "def2-TZVPD single points in PySCF, in four functionals in SMD water, and in ωB97M-V also in C-PCM and a vacuum, 13 runs (34 atoms): 1,278 to 2,256 s each on 8 vCPUs (AMD EPYC, Intel Xeon).", "search by a learned potential (OrbMol-v2) plus a model of solvation, 3 runs (11 to 20 atoms): 41 to 636 s each on 16 vCPUs (AMD EPYC, Intel Xeon).", "relaxation of the lowest candidates by B3LYP-D4 in C-PCM water, in PySCF, 4 runs (3 to 14 atoms): 17 to 361 s each on 4 vCPUs (AMD EPYC).", "vibrations by B3LYP-D4 in C-PCM water, in PySCF, 2 runs (14 to 20 atoms): 152 to 343 s each on 16 vCPUs (AMD EPYC).", "relaxation of the lowest candidates by B3LYP-D4 in C-PCM water, in PySCF (20 atoms): 182 s on 8 vCPUs (AMD EPYC).", "search by a learned potential (OrbMol-v2) plus a model of solvation, 2 runs (3 to 6 atoms): 10 to 18 s each on 4 vCPUs (AMD EPYC).", "vibrations by B3LYP-D4 in C-PCM water, in PySCF, 3 runs (3 to 11 atoms): 7 to 277 s each on 4 vCPUs (AMD EPYC, Intel Xeon).", "def2-TZVPD single points in PySCF, in four functionals in SMD water, and in ωB97M-V also in C-PCM and a vacuum, 5 runs (3 to 20 atoms): 18 to 464 s each on 4 vCPUs (AMD EPYC, Intel Xeon)."]}